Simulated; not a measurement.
{"formula": "Cs2P3", "space_group": "Fmmm", "property": "lattice thermal conductivity", "of": {"temperature_K": 300}, "method": {"name": "harmonic phonons by finite displacements in r²SCAN+rVV10", "program": "Our DFT code for the forces and phonopy 4.13 for the interpolation, with our own scripts for the force constants and sums", "known_error": "In our tests of r²SCAN, 11 of 136 crystals with a measured structure had an imaginary mode, and in 7 crystals whose lowest mode was at 20i to 73i cm⁻¹, VASP's lay within 9 cm⁻¹ of it."}, "notes": ["Wavevectors q are in the reciprocal axes of the conventional cell."], "caution": "Some of these results are doubtful; see the notes after them.", "structure": {"cell": {"a": 9.389, "b": 9.996, "c": 14.922}, "sites": [["Cs", "8f", 0.25, 0.25, 0.25], ["Cs", "8h", 0, 0.2135, 0], ["P", "8i", 0, 0, 0.355], ["P", "16n", 0.1977, 0, 0.428]], "relaxed_in": "r²SCAN+rVV10", "starting_structure": "a measured one from the Crystallography Open Database"}, "values": {"conductivity_W_per_m_K": null}, "ground_state": {"method": "r²SCAN+rVV10", "program": "our DFT code", "energy_above_hull_meV_per_atom": 0, "magnetic_order": "none"}, "notes_on_the_results": {"notes": ["No conductivity was calculated, since the Boltzmann equation needs every phonon to be real.", "There are imaginary modes at 4 of the 5 wavevectors that were calculated. The lowest calculated mode is 30i cm⁻¹ at the zone-boundary point q = (0, 0, 1). It has 97% of its kinetic energy on P, and moves the atoms mostly along b. P moves furthest. So the crystal would distort at 0 K, unless zero-point motion prevents it. Heat can make such a structure stable, which harmonic phonons can't show.", "The remaining notes are on the crystal's structure and ground state.", "At its size, the gap in r²SCAN+rVV10 is typically 20 to 40% too narrow, by our tests, and can be under half the real one."]}, "run_times": {"this_property": ["Our DFT code, r²SCAN+rVV10 single point (10 atoms, 128 k-points): 20 s on 4 vCPUs (AMD EPYC).", "Our DFT code, r²SCAN+rVV10 single point, 40 runs: from 10 s (10 atoms, 128 k-points) to 30 s (20 atoms, 64 k-points) on 16 vCPUs (AMD EPYC), summing to 12 min.", "Our DFT code, r²SCAN DFPT permittivity and Born charges with their ground state (10 atoms, 75 k-points, further k-points of its own for the field's response): 30 s on 16 vCPUs (AMD EPYC).", "phonopy, phonon spectrum and thermal properties from given force constants (10 atoms): 3 s on 4 vCPUs (AMD EPYC).", "phonopy, phonon density of states from given force constants (10 atoms): 2 s on 4 vCPUs (AMD EPYC).", "Together these used 3.4 vCPU-hours."]}}